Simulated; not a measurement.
{"formula": "AgZnRhF6", "space_group": "P-31c", "property": "large polarons", "method": {"name": "r²SCAN, by Fröhlich's model and Feynman's solution of it, from the band masses, the Born charges and the vibrations at Γ", "program": "dft", "known_error": "In our tests on six simple semiconductors and halides, the electrons' coupling lay within 20% of the value that follows from measurements in five (listed by Devreese, arXiv:cond-mat/0004497) and was half of it in CuCl (whose measured phonon we took from memory), and holes, edges of d or f bands and compounds of Pb, Bi or Po weren't tested."}, "notes": ["Masses are in electron masses, at the polar phonons' energy from each band edge, and α is the Fröhlich coupling. The model leaves out short-range forces, which can trap a carrier whatever its α.", "Here k is in the reciprocal vectors of the cell that is given.", "The remaining notes are on the crystal's structure and ground state.", "r²SCAN puts Cu's and Ag's filled d levels too high, so such a compound's gap is typically 1 to 2 eV too narrow, and can close."], "values": {"electron_frohlich_coupling": 7.56, "electron_polaron_binding_meV": null, "electron_polaron_mass_m_e": null, "hole_frohlich_coupling": 7.13, "hole_polaron_binding_meV": null, "hole_polaron_mass_m_e": null, "mean_longitudinal_polar_phonon_meV": 34}, "structure": {"cell": {"a": 5.325, "c": 10.291}, "sites": [["Ag", "2b", 0, 0, 0], ["Zn", "2c", "1/3", "2/3", 0.25], ["Rh", "2d", "2/3", "1/3", 0.25], ["F", "12i", 0.0075, 0.363, 0.6463]], "relaxed_in": "r²SCAN", "starting_structure": "a calculated one from the Alexandria database"}, "ground_state": {"method": "r²SCAN", "program": "dft", "energy_above_hull_meV_per_atom": 19, "magnetic_order": "none"}, "notes_on_the_results": {"notes": ["ε∞ is 2.99 and ε₀ is 6.10, and 1/ε∞ − 1/ε₀, as a mean over directions, is 0.171. The longitudinal polar modes that screen most lie between 13 and 68 meV. One mean stands for them only roughly.", "Electrons, at a point near k = (0.45, −0.22, 0.34): the conductivity mass is 5.0, and α uses ⟨√m⟩² = 4.4. Summed over the polar modes, α is 7.56, and with a mean phonon of 34 meV the length √(ħ/2mω) is 5.0 Å. The polaron is bound by 309 meV, and its mass is 150. With the band's anisotropy, the coupling adds to the polaron's mass, to first order, as α = 8.84 would in a round band. By direction and band, the masses run from about 2.5 to 14 or more, so one mass stands for them only roughly. The polaron's binding and mass count as no value, since so strongly coupled a carrier may well trap itself and hop, which a large polaron's model doesn't describe.", "Holes, at Γ: the conductivity mass is 3.8, and α uses ⟨√m⟩² = 3.9, over 2 bands. Summed over the polar modes, α is 7.13, and with a mean phonon of 34 meV the length √(ħ/2mω) is 5.3 Å. The polaron is bound by 286 meV, and its mass is 67. The bands' mixing, which is left out, would make the polaron heavier. By direction and band, the masses run from about 1.8 to 12 or more, so one mass stands for them only roughly. The polaron's binding and mass count as no value, since so strongly coupled a carrier may well trap itself and hop, which a large polaron's model doesn't describe. Another valley at a point near k = (0.3, 0, 0.03), 0.09 eV further from the gap, is left out.", "Each band within 0.12 eV of an edge is calculated out to 0.4 Å⁻¹ from it, and interpolated smoothly between the calculated directions. The conductivity mass is from the carriers' mean squared speed in those bands, by Boltzmann's weights. Their kT is set to two fifths of the phonons' energy, so that a parabolic band's current would be carried at that energy.", "For the coupling and the range of masses, a band is taken as a parabola in each direction, which understates α and the polaron's mass where it flattens further out. Where it doesn't reach the phonons' energy, the parabola is fitted where it comes nearest to that, and is rough. In the coupling, a split-off band counts by its Boltzmann factor at 300 K, or is left out if it's over 0.04 eV away and flat in some direction. A polaron's mass is the conductivity mass times the factor that Feynman's whole solution gives for the ellipsoid that best fits its band."]}, "run_times": {"this_property": ["r²SCAN DFPT Γ-point phonons, permittivity and Born charges with their ground state (18 atoms, 75 k-points, further k-points of its own for the field's response): 43 s on 16 vCPUs (AMD EPYC).", "r²SCAN single point with band energies, 2 runs (18 atoms, 48 k-points): 15 s (bands at 56 k-points) and 27 s (bands at 197 k-points) on 16 vCPUs (Intel Xeon).", "r²SCAN single point with band energies, 3 runs (18 atoms, 48 k-points): from 14 s (bands at 11 k-points) to 27 s (bands at 7 k-points) on 4 vCPUs (Intel Xeon), summing to 55 s.", "Together these used 26 vCPU-minutes."]}}